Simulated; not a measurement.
{"material": "amorphous SiO₂/largely crystalline HfO₂ with an oxide layer of 50% Ca and 50% Dy", "family": "dipole layers between amorphous silica and largely crystalline hafnia", "design": {"dopant": "Ca", "codopant": "Dy", "share": 50}, "added_cations_1e14_per_cm2": {"Ca": 3.63, "Dy": 3.63}, "method": "Learned potentials made this structure. NEP89 quenched the two films, and PET-MAD relaxed them, and then, with every mass set to 25 u, melted the middle of the stack at 5000 K, held it at 3200 K for 4.5 ps, cooled it to 1400 K in 9 ps and then to 100 K, and relaxed it. r²SCAN in our DFT code at 500 eV (PAW, Γ point, dipole correction) then relaxed it for up to 12 steps, towards 0.12 eV/Å. Atoms tagged 0 stayed where the potentials put them, and those tagged 2 moved as one body. The undoped stacks' and crystalline oxides' values were calculated beforehand in our DFT code, with the same PAW files. A threshold shift is the vacuum step of a blank, which is the same stack with a layer of HfO₂, less this stack's. The learned potential is poor for open 4f shells, so it melted Y in place of Dy, and only the DFT relaxation tells the two apart. There Dy is trivalent, with its 4f electrons held in the core, so their levels are left out of the gap.", "check_against_measurements": {"summary": "This method missed its check against measured shifts twice. At first, against the stack with no layer, only three of La, Al, Y, Mg and Sc had the right sign, where four were asked. The blank was brought in after that, and Ti, Ta, Sr and three lanthanides were tried, the last with Y standing in for them in the melt. Differences between layers were then 0.32 V off (root mean square), where 0.25 was allowed and predicting no change gives 0.44. Against the blank, ten of the 11 shifts were too negative, and two of the three measured as positive weren't reproduced. The most negative shift was about twice the largest reported for it, and for the four new elements with negative measured shifts, differences were no better than predicting none. So the check supports a large change's direction, and not its size. Most measured doses are unknown, and two values are inferred from abstracts. The other elements, and the gap, thickness and energy, are unchecked.", "properties": {"threshold shift": {"bar": "missed, with differences between layers 0.32 V off, where 0.25 was allowed and predicting no change gives 0.44, and two of three measured positive shifts not reproduced", "least_change_taken_as_resolved": "0.75 V"}}}, "limits": "There is no silicon channel, gate metal or fixed charge, and the layer was put at the interface by hand. The potentials have no explicit long-range electrostatics. PET-MAD's energies favour large dipoles more than r²SCAN's do, so it probably exaggerates differences between layers. The slab's free faces can set its gap. The melt's height is fixed by an assumed volume for each oxide, which the added thickness mostly repeats.", "caution": "Some of these results are doubtful; see the notes after them.", "zero_of_the_shifts": "The blank only adds HfO₂ to HfO₂, which should shift nothing, yet its vacuum step lies 0.26 ± 0.05 V from that of the stack with no layer, for an unknown cause. So the zero of these shifts is unsure by about that much, and those from the blank were mostly more negative than the measured ones.", "cells": 128, "threshold_shift_V": {"mean": -0.68, "standard_error": 0.082}, "added_thickness_angstrom": {"mean": 2.284, "standard_error": 0.023}, "slab_gap_r2SCAN_plus_HSE06_opening_eV": {"mean": 4.911, "standard_error": 0.042}, "energy_per_cation_from_crystalline_oxide_eV": {"mean": -0.346, "standard_error": 0.03}, "single_cells_shifts_V": [-0.65, -0.6, 0.17, -1.58, -1.8, -0.37, -0.02, -0.79, -0.75, -0.67, -1.7, -1.67, -2.52, -2.93, -1.56, -0.75, -1.01, -2.6, -0.05, -1.32, -0.78, -0.68, 0.58, 0.18, 0.42, 0.19, -1.14, 0.58, -0.64, 0.23, 1.08, -1.85, -1.67, 0.83, 0.3, -1.28, 0.36, -0.53, -0.44, -2.14, 0.05, 1.23, -1.76, -0.02, -0.91, -0.76, -1.12, 0.51, -1.91, -0.41, -1.02, -1.16, -1.17, -1.18, 0.81, -0.55, -1.78, -1.03, -1.29, -0.57, -1.09, -0.07, -0.33, -0.8, 0.11, -1.64, 0.31, -0.85, -1.71, -1.1, -0.58, -0.75, -0.1, -0.16, 0.25, -1.84, -1.3, -0.32, -1.96, -1.45, -1.35, 0.36, -0.47, -1.43, -1.15, -0.73, 0.13, 1.02, -1.61, -2.21, -0.23, 0.63, 0.37, 0.58, 1.36, 0.01, -0.32, -1.46, -1.84, -1.33, -1.22, -0.58, -0.4, 0.24, 2.06, -1.63, -1.45, -0.01, -0.32, -1.38, -0.03, -0.63, -2.44, -0.87, 0.63, -0.19, -0.32, -0.0, -2.01, -1.27, -0.6, -1.43, 0.62, -1.59, -1.73, 0.0, -1.63, -0.14], "report": "Means over 128 cells, each ± its standard error. Learned potentials melted, quenched and relaxed them, and r²SCAN relaxed their middles further.\nThreshold shift from the blank: −0.68 ± 0.08 V. Single cells scatter by 0.92 V, with quartiles of −1.39, −0.68 and −0.01 V.\nThat is a dipole of −0.25 ± 0.03 D for each added cation, counted positive where the hafnia's side is positive.\nFrom the stack with no layer, the shift would be −0.42 ± 0.08 V. The check against measurements didn't settle which zero is better.\nFormal ionic charges on the same atoms, with no electronic screening, would give −0.49 ± 0.33 V from the blank.\nIn 4 of the cells, HSE06 at fixed atoms moves the shift by −0.01 ± 0.02 V. That isn't included.\nNo measured shift was compared for Ca.\nMeasured with Dy alone, in other stacks: about −0.25 V from a 1 nm cap, of which an unknown share reached the interface (Van Elshocht et al., Journal of Vacuum Science and Technology B 27, 209, 2009).\nCa: effective coordination number 4.8, with Ca–O bonds of 2.35 Å. Of its oxygens, 56% also bind Si and 51% Hf. Its depths have a standard deviation of 2.2 Å.\nDy: effective coordination number 5.3, with Dy–O bonds of 2.26 Å. Of its oxygens, 47% also bind Si and 59% Hf. Its depths have a standard deviation of 1.9 Å.\nAgainst the stack with no layer, Si–O–Si bridges change by −2.2 ± 0.2 a cell, and oxygens on just one Si by +4.6 ± 0.4. Against the blank, whose HfO₂ itself opens about two bridges, they change by −0.2 ± 0.2 and +0.5 ± 0.4.\nThickness added to the stack with no layer: +2.28 ± 0.02 Å. The melt was held 2.38 Å taller, by an assumed 32.8 Å³ for each added cation with its oxygen, so this thickness mostly repeats an input.\nGap of the whole slab: 4.91 ± 0.04 eV, against 5.09 in the blank. It is r²SCAN's mean of 3.90 eV, plus the 1.01 eV that HSE06 adds in 4 of the cells.\nIn r²SCAN the highest filled state lies 95% on O, with 29% in the two unmelted outer layers. In r²SCAN the lowest empty state lies 51% on O, 35% on Hf, 7% on Si, with 59% in the two unmelted outer layers. A state's shares are as our DFT code divides it among the atoms, and another division would give other shares.\nEnergy to take in a cation from CaO (space group 225, relaxed in r²SCAN in VASP) and Dy₂O₃ (space group 206, relaxed in r²SCAN in VASP): −0.35 ± 0.03 eV. It includes what the fast quench leaves in the glass.\nThe learned potential is poor for open 4f shells, so it melted Y in place of Dy, and only the DFT relaxation tells the two apart. There Dy is trivalent, with its 4f electrons held in the core, so their levels are left out of the gap.\nr²SCAN's root mean square force on the melted atoms was 0.21 eV/Å before it relaxed them. The largest force left in a cell has a median of 0.10 eV/Å, and is at most 1.35.", "notes_on_the_results": {"known_limit": "Where our DFT code holds a lanthanide's 4f shell in the core, it uses pslibrary's PAW files with an added f projector. That projector was set by agreement with VASP, so a repeat in VASP isn't wholly independent. "}, "run_times": ["melt and quench of 2 cells with the learned potential PET-MAD, 64 runs (162 atoms): 2,986 to 5,353 s each on 4 vCPUs (AMD EPYC, Intel Xeon).", "r²SCAN relaxation in our DFT code, 128 runs (162 atoms): 137 to 1,012 s each on 16 vCPUs (AMD EPYC, Intel Xeon).", "HSE06 single point in our DFT code, 4 runs (162 atoms): 480 to 729 s each on 16 vCPUs (AMD EPYC)."]}